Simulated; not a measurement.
{"formula": "SrCaCuO3", "space_group": "C2/m", "property": "relaxed structure and formation energy", "method": {"name": "r²SCAN", "program": "dft", "known_error": "On oxides and halides in our tests, it missed measured formation enthalpies by 0.07 eV per atom and volumes by 1% on average. Its competing phases and elements may have used one too. Put on one zero, their energies agreed within 0.13 meV per atom in nine of ten, but about one magnetic run in fifty ended in another state."}, "notes": ["A learned potential took the relaxation's first steps, and DFT finished it. No distortion of lower symmetry was looked for, except any that an order of spins or orbitals brings, so the crystal may be unstable against one.", "The hull is built from a list of measured and predicted phases of these elements, in the same method. Most of those were relaxed by a learned potential and then loosely by DFT, which in a few left the potential's cell as it was.", "In our tests the cohesive energies of 22 transition metals missed by 0.4 eV per atom on average, and a compound carries its elements' errors in proportion.", "A label such as O1 counts that element's sites, in the structure's order.", "The formation energy is relative to fcc Sr (ferromagnetic in r²SCAN, unlike the real metal; the moments lower that metal by about 8 meV per Sr atom), fcc Ca, fcc Cu and O₂ molecules.", "Its gap is called direct or indirect in the zone of the magnetic cell, which is twice as large as the crystal's primitive cell and folds its bands.", "r²SCAN can choose the wrong magnetic order, or give one to a crystal that really has none."], "caution": "Some of these results are doubtful; see the notes after them.", "values": {"formation_energy_eV_per_atom": -2.36, "energy_above_hull_meV_per_atom": 8, "cohesive_energy_eV_per_atom": 5.08, "band_gap_eV": 1.14, "gap_is_direct": false, "least_direct_gap_eV": 1.22, "density_g_per_cm3": 4.93, "volume_Å3_per_atom": 13.42, "magnetic_order": "antiferromagnetic", "kind_of_order_is_decided_in_this_method": true, "net_moment_μB_per_formula_unit": 0.0, "dimensions_of_bonding": 3, "is_polar": false, "nearest_neighbours_Å": {"Cu–O": 1.92, "Ca–O": 2.37, "Sr–O": 2.44}, "neighbours": {"Sr": "7 O at 2.44 to 2.62 Å", "Ca": "7 O at 2.37 to 2.52 Å", "Cu": "4 O (2 at 1.92, 1 at 1.94 and 1 at 1.96 Å) [CuO₄ square]", "O1": "2 Cu at 1.92 Å (180° apart), 2 Ca at 2.41 and 2.44 Å and 2 Sr at 2.55 and 2.58 Å", "O2": "1 Cu at 1.96 Å, 3 Ca (1 at 2.37 and 2 at 2.50 Å) and 2 Sr at 2.61 Å", "O3": "1 Cu at 1.94 Å, 3 Sr (1 at 2.44 and 2 at 2.62 Å) and 2 Ca at 2.52 Å"}, "shortest_distances_of_other_pairs_Å": {"Ca–Cu": 3.08, "Cu–Cu": 3.15, "Sr–Cu": 3.19, "Sr–Ca": 3.36, "Ca–Ca": 3.56, "Sr–Sr": 3.62}, "lowest_mixture_of_other_formulas": [{"formula": "Ca2CuO3", "space_group": "Immm", "share_of_atoms": 0.5, "formation_energy_eV_per_atom": -2.418, "structure_is_from": "the Materials Project"}, {"formula": "Sr2CuO3", "space_group": "Immm", "share_of_atoms": 0.5, "formation_energy_eV_per_atom": -2.317, "structure_is_from": "the Materials Project"}], "energy_above_that_mixture_meV_per_atom": 8}, "structure": {"cell": {"a": 12.828, "b": 3.841, "c": 6.774, "beta": 105.24}, "sites": [["Sr", "4i", 0.1471, 0, 0.0754], ["Ca", "4i", 0.1492, 0, 0.5721], ["Cu", "4i", 0.4987, 0, 0.7318], ["O", "4i", 0.0008, 0, 0.2675], ["O", "4i", 0.3404, 0, 0.6593], ["O", "4i", 0.3445, 0, 0.184]], "relaxed_in": "r²SCAN", "before_relaxation": {"source": "a calculated one from the Alexandria database", "space_group": "C2/m", "cell": {"a": 12.878, "b": 3.9, "c": 6.85, "beta": 105.38}, "sites": [["Sr", "4i", 0.147, 0, 0.0755], ["Ca", "4i", 0.1485, 0, 0.5717], ["Cu", "4i", 0.4986, 0, 0.7326], ["O", "4i", 0.0007, 0, 0.2668], ["O", "4i", 0.3402, 0, 0.6596], ["O", "4i", 0.3444, 0, 0.1833]]}}, "notes_on_the_results": {"notes": ["Through its 7 O, Sr shares faces with 2 Ca, edges with 5 Sr, 2 Ca and 4 Cu, and corners with 6 Ca and 1 Cu. Through its 7 O, Ca shares faces with 2 Sr, edges with 2 Sr, 5 Ca and 4 Cu, and corners with 6 Sr and 1 Cu. Through its 4 O, Cu shares edges with 4 Sr and 4 Ca, and corners with 1 Sr, 1 Ca and 2 Cu (Cu–O–Cu 180°).", "Another structure of this formula, one from the Materials Project in space group Imm2, lies 13 meV per atom above the crystal.", "Without a U, the gap in r²SCAN of a compound with moments on an open d shell can be several times too narrow."]}, "run_times": {"relaxation_and_ground_state": ["The learned potential PET-MAD, first guess at the structure, which DFT may not use (12 atoms): 15 s on 4 vCPUs (AMD EPYC).", "r²SCAN single point, 7 runs (12 atoms): from 14 s (200 k-points, light settings) to 23 s (72 k-points, spin-polarised) on 4 vCPUs (AMD EPYC), summing to 2.2 min.", "r²SCAN single point, 14 runs: from 13 s (24 atoms, 100 k-points, spin-polarised, light settings) to 39 s (24 atoms, 140 k-points, spin-polarised) on 16 vCPUs (AMD EPYC), summing to 4.6 min.", "r²SCAN relaxation, 6 runs (spin-polarised): from 17 s (12 atoms, 240 k-points, 4 steps) to 25 s (12 atoms, 240 k-points, 5 steps) on 16 vCPUs (AMD EPYC), summing to 2.0 min.", "r²SCAN single point with band energies, 3 runs (24 atoms, 140 k-points, spin-polarised): from 43 s (bands at 30 k-points) to 96 s (bands at 141 k-points) on 16 vCPUs (AMD EPYC), summing to 3.2 min.", "Together these used 2.8 vCPU-hours."]}}